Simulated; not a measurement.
{"formula": "Ba2Sr3Al5Ge", "space_group": "P-6m2", "property": "orbital make-up of the electronic states", "method": {"name": "r²SCAN, with Löwdin's projections of the states", "program": "our DFT code", "known_error": "In our tests on 61 crystals, our DFT code and VASP agreed within 0.05 eV on a centre and 1 point on a share nine times in ten, but another choice of orbitals often changes a share by 10 to 60% of itself, and typically moves a centre by 0.1 eV, or by 0.3 for an early metal's d and 0.7 for a metal's p."}, "notes": ["Our DFT code projects the states on free atoms' orbitals, made orthogonal by Löwdin's method, and our own script averages over energy, so counts and shares are approximate.", "A shell's centre is the mean energy of the middle 80% of its filled states, over all its element's atoms, and its marks are the means around their 10% and 90% points. Its count includes its share of the bonds, so a formally empty shell has one too.", "Energies are from the Fermi level, and states are counted down to −17 eV. A shell may have gaps between its marks, so its centre is a mean and needn't be a level. Weight in a distant band can pull a mark far out, and the centre too.", "Densities of states are of both spins, and are converged to about 5%, except beside narrow peaks and in dips. Those at the Fermi level are averaged over about 0.1 eV, so beside a steep edge they take in its tail.", "The rest of the states lies in shells that aren't named, such as most elements' outer s, or in no orbital, as between the atoms. Most metals' empty p shells aren't projected on, so their neighbours' counts and shares take in part of that weight.", "The empty d shells of Ba and Sr are projected on for the shares, and not for the counts.", "The d shells of Ba and Sr are wide enough to take in part of the neighbours' states, so their weight at the Fermi level can be too high.", "These states are calculated without spin–orbit coupling, which would split Ba 5p."], "values": {"filled_shells": {"Ba 5p": {"electrons_per_atom": 5.9, "centre_eV": -14.36, "lower_mark_eV": -14.4, "upper_mark_eV": -14.2}, "Al 3p": {"electrons_per_atom": 2.6, "centre_eV": -2.32, "lower_mark_eV": -6.2, "upper_mark_eV": -0.5}, "Ge 4s": {"electrons_per_atom": 1.8, "centre_eV": -7.31, "lower_mark_eV": -7.4, "upper_mark_eV": -6.9}, "Ge 4p": {"electrons_per_atom": 4.2, "centre_eV": -1.04, "lower_mark_eV": -1.8, "upper_mark_eV": -0.5}}, "states_at_the_fermi_level_per_eV_per_atom": 0.26, "mean_states_per_eV_per_atom_in_ranges_from_the_fermi_level": {"−1.5 to 0 eV": 0.67, "−0.3 to 0 eV": 0.36, "0 to 0.3 eV": 0.27, "0 to 1.5 eV": 0.51}, "shares_at_the_fermi_level_percent": {"Al 3p": 45, "Sr 4d": 27, "Ba 5d": 10, "Ge 4p": 9, "the rest": 9}, "states_at_the_fermi_level_per_eV_per_atom_of_its_element": {"Ba 5d": 0.14, "Sr 4d": 0.25, "Al 3p": 0.25, "Ge 4s": 0.005, "Ge 4p": 0.27}}, "structure": {"cell": {"a": 5.858, "c": 10.838}, "sites": [["Ba", "2g", 0, 0, 0.194], ["Sr", "1c", "1/3", "2/3", 0], ["Sr", "2i", "2/3", "1/3", 0.3228], ["Al", "2h", "1/3", "2/3", 0.3142], ["Al", "3k", 0.1585, 0.8415, 0.5], ["Ge", "1e", "2/3", "1/3", 0]], "relaxed_in": "r²SCAN", "starting_structure": "a calculated one from the Open Quantum Materials Database"}, "ground_state": {"method": "r²SCAN", "program": "our DFT code", "energy_above_hull_meV_per_atom": 18, "magnetic_order": "none"}, "notes_on_the_results": {"notes": ["Within 1.5 eV of the Fermi level the density of states, per eV and atom and averaged over about 0.1 eV, is highest (1.03) at −1.35 eV. It stays above half of that from −1.78 to −0.28 eV, which reaches beyond those 1.5 eV. Within 1.5 eV of the Fermi level it is lowest (0.19) at +0.35 eV."]}, "run_times": {"this_property": ["Our DFT code, r²SCAN single point with density of states, 2 runs (11 atoms, 196 k-points, 1,014-point k-mesh for the density of states): 25 to 26 s each on 16 vCPUs (AMD EPYC).", "Of these, the runs added for the analysis of the shells (methods run: r²SCAN) used 6.9 vCPU-minutes.", "Of these, the runs added for the analysis of the Fermi level (methods run: r²SCAN) used 6.7 vCPU-minutes.", "A calculation may also rest on runs that weren't added for it."]}}